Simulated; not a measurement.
{"formula": "MgCdTeSe", "space_group": "R3m", "property": "point defect", "of": {"defect": "In on Cd's site"}, "method": {"name": "DD-RSH-CAM supercell at one k-point, with the atoms held where r²SCAN+rVV10 left them after a search in PBEsol, and corrected for its size", "program": "VASP 6.6.1, with our DFT code for the band gap and the permittivities, and pydefect 0.10.1 for the correction", "known_error": "Seventeen donors' levels were 0.19 eV from measured ones on average, but the six deeper than 0.1 eV were 0.4 off and the worst 1.7."}, "notes": ["Charges from +1 to −1 were calculated, in a supercell of 48 atoms whose images lie 11.7 Å apart. There, at one mean-value k-point, away from Γ, VASP relaxed twelve defect structures with PBEsol, and then, with r²SCAN+rVV10, the best at each charge that the defect held. A relaxation stops, often at its first step in the second functional, once it is predicted to gain under 4 meV more in the first or 8 meV in the second, and that gain is counted. One that runs out of steps may have up to 50 meV left. The size correction (after Kumagai and Oba) uses a static permittivity of 8.5.", "VASP then ran DD-RSH-CAM on four of the defect's structures and on the perfect cell, with the atoms held. Those are the states that were stable in r²SCAN or might become so, and the hybrid hasn't tested any other charge. The valence-band top is the perfect cell's highest level, moved by r²SCAN's step from its k-point to the true top, and the gap of 2.4 eV is DD-RSH-CAM's by our DFT code. These values leave out spin–orbit coupling, which narrows the ground state's gap by 0.26 eV. DD-RSH-CAM's share of exact exchange falls from 100% at short range to 17% at long range, which is the inverse of the crystal's electronic permittivity, and is half way between at 0.4 Å.", "Only the nearest neighbours are listed, so longer bonds may be left out.", "The remaining notes are on the crystal's structure and ground state.", "The gap in r²SCAN+rVV10 is typically 20 to 30% too narrow, by our tests.", "With spin–orbit coupling a gap in r²SCAN+rVV10 is usually too narrow, so it needn't be nearer the real one than the gap without."], "caution": "Some of these results are doubtful; see the notes after them.", "values": {"host_band_gap_eV": 2.35, "stable_charges": [1, -1], "transition_levels": [{"charges": "+1/-1", "above_valence_band_eV": 2.11, "below_conduction_band_eV": 0.24}]}, "structure": {"cell": {"a": 4.409, "c": 21.656}, "sites": [["Mg", "3a", 0, 0, 0], ["Cd", "3a", 0, 0, 0.4864], ["Te", "3a", 0, 0, 0.8709], ["Se", "3a", 0, 0, 0.364]], "relaxed_in": "r²SCAN+rVV10", "starting_structure": "a calculated one from the Alexandria database"}, "ground_state": {"method": "r²SCAN+rVV10", "program": "our DFT code", "energy_above_hull_meV_per_atom": 72, "magnetic_order": "none"}, "notes_on_the_results": {"notes": ["As the Fermi level rises through the gap, the defect's charge goes from +1 to −1. (+1/−1) lies 2.11 eV above the valence-band top and 0.24 eV below the conduction-band bottom. It takes more than one electron at once (negative U), and there the charge 0 lies 0.15 eV higher.", "Counting from the valence-band top, the study from r²SCAN+rVV10's energies, in HSE06's gap of 1.8 eV, has (+1/0) at 1.56 eV; (0/−1) unsettled at 1.81 eV. That puts (+1/0) 0.27 eV below HSE06's conduction-band bottom. That study's energy at a charge of 0 isn't plain r²SCAN's, whose self-interaction tends to spread a carrier. The trapped electron's energy is taken from its orbital, as calculated in the same structure without that carrier. Not all of that study's levels are settled.", "At a charge of +1, it has 1 Se at 2.64 Å and 3 Te at 2.74 Å, where Cd had 1 Se at 2.65 Å and 3 Te at 2.78 Å. At a charge of −1, it has 1 Mg at 2.90 Å, 2 Te at 2.90 Å, 1 Se at 2.94 Å and 2 Cd at 3.33 to 3.36 Å, where Cd had 1 Se at 2.65 Å and 3 Te at 2.78 Å (of which 1 Te is now 3.74 Å away), and lies 1.6 Å off the site."]}, "run_times": {"this_property": ["Our DFT code, r²SCAN DFPT permittivity and Born charges with their ground state (4 atoms, 196 k-points, further k-points of its own for the field's response): 46 s on 4 vCPUs (AMD EPYC).", "Our DFT code, RPA@r²SCAN dielectric matrix at one q-point with its ground state (4 atoms, 4 k-points, 1,091 empty bands, 150 eV screening cutoff): 9 s on 16 vCPUs (AMD EPYC).", "Our DFT code, DD-RSH-CAM single point (4 atoms, 108 k-points): 28 s on 16 vCPUs (AMD EPYC).", "Our DFT code, r²SCAN single point, 2 runs (4 atoms): 7 s (108 k-points) and 10 s (338 k-points) on 4 vCPUs (AMD EPYC).", "Our DFT code, r²SCAN single point with band energies, 2 runs (4 atoms, 108 k-points): 6 s (bands at 3 k-points) and 11 s (bands at 68 k-points) on 4 vCPUs (AMD EPYC).", "Our DFT code, HSE06 single point (4 atoms, 108 k-points): 18 s on 16 vCPUs (AMD EPYC).", "Our DFT code, r²SCAN single point with band energies (4 atoms, 196 k-points, bands at 4 k-points): 11 s on 4 vCPUs (Intel Xeon Platinum 8124M).", "Our DFT code, r²SCAN DFPT Γ-point phonons, permittivity and Born charges with their ground state (4 atoms, 108 k-points, 256-point k-mesh for the density and further k-points of its own for the field's response): 78 s on 4 vCPUs (Intel Xeon 6975P-C).", "pydefect, finite-size charge corrections, 19 runs: 2 to 4 s each on 4 vCPUs, summing to 42 s.", "Its runs, timed or not, include those on the perfect crystal, and the semilocal search for the defect's structures."]}}